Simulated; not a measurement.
{"property": "adsorption energy", "adsorbate": "SiMe3(NMe2)", "adsorbate_name": "(dimethylamino)trimethylsilane", "adsorbate_formula": "C5H15NSi", "surface": "bare cubic TaN(100), distorted", "series": ["Adsorption of trimethylsilyl compounds, Me3SiX, on bare cubic TaN(100), distorted, changing the group X", "Adsorption of SiMe3(NMe2) on the bare (100) faces of cubic nitrides and carbides, changing the compound"], "definition": "The energy of the slab with one adsorbate, less those of the relaxed clean slab and the free adsorbate, so that a negative one means binding. It has no zero-point, thermal or spin–orbit term.", "method": "Plane-wave PAW DFT, with a dipole correction and Gaussian smearing of 0.2 eV, extrapolated to none. r²SCAN+rVV10 relaxed the slabs at a cutoff of 570 eV with a Γ-centred 3×3 mesh. rev-vdW-DF2 and vdW-DF2 each relaxed the lowest structure and its references again, with no search of its own (so a looser form may be lower in it) and with the slab scaled to its own lattice, at 510 eV (570 for vdW-DF2). The free adsorbate is in a box, at Γ with 0.01 eV of smearing, relaxed from a conformer that the learned potential OrbMol chose. The DFT code's cutoffs are the middle of a smooth edge, and its single points have its search for lower electronic states. The slab's runs have no spin.", "slab": "The slab was cut from the bulk crystal, with 3 atomic layers. The lowest is held at the bulk's places. The best arrangements from annealing with the learned potential PET-MAD-S were at most 0.01 eV lower in DFT. Its cell has 48 Ta and 48 N, and one adsorbate on one side, which is 0.65 per nm².", "search": "The learned potential PET-MAD with D3 and another learned potential proposed poses from 240 starts and 48 further moves. DFT took a few steps in 12 trials, and went on to relax 6. The search was for the whole molecule, and didn't look for its reactions, whose products may lie much lower. Starts were put in contact, so a barrier may lie between the gas and a structure here.", "known_errors": "Against 5 measured energies of small molecules on RuO₂, IrO₂ and TiN, r²SCAN+rVV10 failed our check. It missed them by 0.47 eV on average (41% of their mean), mostly binding too strongly. The other methods' errors in the energies were 31% in rev-vdW-DF2, 17% in vdW-DF2 and 36% in RPBE. None of those adsorbates had Si. Against the RPA on its own structures, on Cu, Ru, Mo and TiN, r²SCAN+rVV10 bound molecules more strongly by 0.42 eV on average (44%, in 38 cases), and atoms and radicals by 0.45 eV (12%, in 17). rev-vdW-DF2 did so by 21% and 13%. In 70 random cases, two searches that were at least as thorough as this one differed by over 0.05 eV in five (by up to 1.2 eV, or about 50%), and in a sixth only one of them found a minimum with the molecule whole. So a lower structure is missed in a few per cent or more. In 25 cases, 1.3 to 2 times the area moved the energy by 0.02 eV on average (1%), and 0.19 at most. On ten metallic faces two more held layers moved CO's and O's energies by 0.06 eV on average (2%), and by 0.13 at most. ", "notes": ["Real cubic TaN has vacancies. This perfect, thin slab distorts, which lifts one top N in four and lowers the energy by about 0.17 eV for each top Ta. That pattern is this cell's, not a measured one, and an adsorbate can change it.", "The energies here count from a higher, metastable form."], "adsorption_energy_eV": {"r²SCAN+rVV10": -1.42, "rev-vdW-DF2": -1.14, "vdW-DF2": -0.76}, "agreement": "The 3 functionals agree on the sign. They span 0.66 eV, or 46% of r²SCAN+rVV10's value.", "lower_product_from_another_start": {"about": "So in r²SCAN+rVV10 the whole adsorbate is at best metastable. The barrier to this wasn't calculated and may be high, and other products may lie lower.", "binding": "It is split into C3H9Si (bonded to the surface's N) and C2H6N (bonded to the surface's Ta). Within the adsorbate 1 Si–N bond opened.", "energy_from_the_same_zero_eV": {"r²SCAN+rVV10": -1.57, "rev-vdW-DF2": -1.17, "vdW-DF2": -1.01}}, "log10_of_the_desorption_rate_per_s": {"about": "Only an estimate, which takes the binding energy for the barrier. Its prefactor of 1e16 per second is assumed, and could be off by two or three powers of ten. Each 0.1 eV of error in the energy is about another, and r²SCAN+rVV10 mostly binds too strongly, so the true rate is probably higher, and may lie outside the range. A reaction may come first.", "150 °C": {"r²SCAN+rVV10": -1, "range_over_the_functionals": [-1, 7]}, "300 °C": {"r²SCAN+rVV10": 4, "range_over_the_functionals": [4, 9]}}, "in_r²SCAN+rVV10": {"geometry": {"about": "A bond here is a distance within 0.4 Å of the sum of two covalent radii, or 0.3 Å with H.", "binding": "Its N is bonded to 1 Ta of the surface.", "bonds_to_the_surface": {"adsorbate N (which had bonds to 2 C and 1 Si) to surface Ta (which had 5 N among its neighbours)": {"ang": [2.46], "bond_index_ICOBI": [0.34]}}, "height_of_its_lowest_N_over_the_outermost_N_ang": 1.89, "its_most_changed_bonds_free_and_adsorbed_ang": {"Si–N": [[1.735, 1.819]], "C–N": [[1.449, 1.486], [1.449, 1.485]], "C–H": [[1.092, 1.103], [1.096, 1.088], [1.102, 1.095], [1.092, 1.099]]}, "angles_free_and_adsorbed_deg": {"at its bonded N": [[111.6, 120.0, 120.1], [106.2, 108.3, 108.9]]}, "largest_move_in_the_slab_but_for_H_ang": {"N": 0.31}, "shortest_distance_to_its_periodic_images_ang": 6.92}, "parts_of_the_energy_eV": {"straining_the_slab": 0.22, "straining_the_adsorbate": 0.4, "joining_the_two_in_those_shapes": -2.04}, "rVV10's_term_within_the_whole_eV": -0.76, "bader_charges_e": {"net_on_the_adsorbate's_atoms": -0.03, "at_its_closest_bonds_before_and_after": {"adsorbate N (which had bonds to 2 C and 1 Si)": [-1.51, -1.45], "surface Ta (which had 5 N among its neighbours)": [1.81, 1.98]}}, "dipole_of_the_free_adsorbate_debye": 0.21, "work_function_clean_and_covered_eV": [3.35, 2.49], "d_band_centre_of_the_clean_site_from_the_fermi_level_eV": {"Ta": 0.54}, "other_relaxed_structures": [{"binding": "Its N is bonded to 1 Ta of the surface; 1 of its C is bonded to 1 Ta of the surface.", "closest_bonds": ["adsorbate N (which had bonds to 2 C and 1 Si) to surface Ta (which had 5 N among its neighbours), 2.50 Å", "adsorbate C (which had bonds to 3 H and 1 Si) to surface Ta (which had 5 N among its neighbours), 2.85 Å"], "energy_from_the_same_zero_eV": -1.4}, {"binding": "Its N is bonded to 1 Ta of the surface.", "closest_bonds": ["adsorbate N (which had bonds to 2 C and 1 Si) to surface Ta (which had 5 N among its neighbours), 2.47 Å"], "energy_from_the_same_zero_eV": -1.38}], "structure": {"about": "In Å, from the slab's nearest atom, with z along the outward normal.", "cell_ang": [[12.409, 0.0, 0.0], [0.0, 12.409, 0.0], [0.0, 0.0, 26.0]], "adsorbate": ["Si -1.97 0.71 3.45", "C -0.23 0.23 2.93", "H 0.29 1.03 2.40", "H 0.39 -0.01 3.80", "H -0.24 -0.69 2.33", "C -2.45 2.51 3.25", "H -1.61 3.13 2.92", "H -2.82 2.92 4.20", "H -3.26 2.63 2.52", "C -2.09 0.30 5.27", "H -3.09 0.43 5.69", "H -1.44 1.00 5.81", "H -1.75 -0.71 5.51", "C -2.98 -1.74 2.98", "N -3.16 -0.33 2.54", "C -4.54 0.05 2.95", "H -1.96 -2.07 2.78", "H -3.68 -2.37 2.42", "H -3.20 -1.86 4.04", "H -4.66 -0.01 4.04", "H -5.25 -0.66 2.51", "H -4.78 1.06 2.61"], "nearest_atoms_of_the_slab": ["Ta 0.00 0.00 0.00", "Ta -2.97 -0.15 0.09", "N -4.57 -1.70 0.17", "N -4.61 1.45 0.12", "N -1.41 -1.69 0.32", "Ta -2.96 3.07 -0.02", "N 1.64 1.46 0.15", "Ta -2.90 -3.31 0.00", "N -1.56 1.48 0.41", "Ta -6.27 -0.18 0.00", "N -1.43 4.56 0.40", "N 1.64 -1.66 0.14", "Ta -0.01 2.94 -0.01", "N -7.66 -1.66 0.73", "N -4.55 4.57 0.21", "N -1.49 -4.76 0.75", "N -4.62 -4.77 0.14", "Ta -0.05 -3.34 0.03", "Ta -6.26 3.08 0.02", "Ta -6.25 -3.13 0.01", "N -7.71 1.45 0.33"]}}, "as_the_other_functionals_relaxed_it": {"rev-vdW-DF2": {"lattice_longer_by_percent": 0.4, "bond_from_its_N_to_Ta_ang": 2.48}, "vdW-DF2": {"lattice_longer_by_percent": 2.9, "bond_from_its_N_to_Ta_ang": 2.7, "note": "Relaxed again without the adsorbate, its slab ended 0.05 eV below its first form in this functional, and its energies count from that lower one."}}, "orbital_levels_from_the_vacuum_eV": {"about": "An empty level within 1.2 eV of the vacuum is left out.", "r²SCAN+rVV10": {"free_adsorbate": {"highest_filled": -4.97}}}, "runs_below": "They are those on the slab with its adsorbate, and any that ran out of memory. The references' had like inputs, and are left out with their warnings. The first steps were stopped after six on purpose, which the DFT code can call a failure.", "run_times": ["run in the DFT code that needed more memory, 20 runs: 126 to 325 s each on 8 vCPUs (AMD EPYC, Intel Xeon).", "relaxations with a learned potential, and not DFT (118 atoms): 40 s on one shared H100.", "search for poses with the learned potential PET-MAD-S 1.6.0 and D3 (118 atoms): 1,268 s on 16 vCPUs (AMD EPYC).", "r²SCAN+rVV10 first steps from several poses in the DFT code, 4 runs (118 atoms): 1,264 to 2,806 s each on 16 vCPUs (AMD EPYC).", "r²SCAN+rVV10 relaxation, 6 runs (118 atoms): 687 to 2,619 s each on 16 vCPUs (AMD EPYC).", "r²SCAN+rVV10 single point, 5 runs (118 atoms): 511 to 971 s each on 16 vCPUs (AMD EPYC).", "rev-vdW-DF2 relaxation, 2 runs (118 atoms): 1,100 to 2,209 s each on 16 vCPUs (AMD EPYC).", "rev-vdW-DF2 single point, 2 runs (118 atoms): 151 to 196 s each on 16 vCPUs (AMD EPYC, Intel Xeon).", "vdW-DF2 relaxation, 2 runs (118 atoms): 1,424 to 2,999 s each on 16 vCPUs (AMD EPYC).", "vdW-DF2 single point, 2 runs (118 atoms): 207 to 284 s each on 16 vCPUs (AMD EPYC)."]}